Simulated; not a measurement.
{"material": "amorphous In₆₆Zn₁₆Ga₁₁Sn₇ oxide", "nominal_atomic_percent": {"Ga": 4.48, "In": 26.88, "O": 59.27, "Sn": 2.85, "Zn": 6.52}, "how_its_cells_were_made": "The learned potential PET-MAD-S 1.6 cooled 6 melts of about 100 atoms (starting temperature 3000 to 3500 K) at 67 to 210 K/ps, with its pressure corrected to DFT's, to 45% of their starting temperature, and then to 300 K in a few ps. VASP, in r²SCAN+rVV10 without spin, then relaxed each glass's atoms and volume at 0 K. Springs kept the hot anions from pairing. So fast a quench leaves more disorder than a real glass has, and the composition may really crystallise or unmix.", "cell": "Number 3 of 6. One cell's values scatter about the glass's.", "atoms_in_the_cell": {"Ga": 4, "In": 26, "O": 58, "Sn": 3, "Zn": 7}, "structure": {"method": "A learned potential's quench, last relaxed in r²SCAN+rVV10 by our DFT code.", "cubic_cell_side_angstrom": 10.808, "positions_angstrom": {"Ga": [[2.48, 2.26, 0.69], [8.65, 9.33, 8.1], [10.36, 0.9, 2.64], [5.26, 10.73, 5.38]], "In": [[7.88, 5.95, 0.67], [6.57, 1.09, 0.17], [6.25, 9.1, 2.56], [6.11, 8.89, 10.09], [3.09, 6.56, 9.0], [4.7, 3.6, 9.03], [10.08, 3.32, 0.64], [9.78, 6.09, 3.32], [9.21, 9.1, 0.76], [2.25, 7.16, 3.3], [6.06, 5.69, 3.87], [1.43, 3.8, 3.43], [10.71, 9.32, 5.19], [2.79, 1.58, 6.26], [4.4, 2.47, 3.29], [4.64, 6.23, 0.96], [2.63, 10.35, 3.24], [1.01, 6.48, 0.55], [0.8, 6.23, 6.17], [3.19, 9.49, 0.47], [0.75, 3.79, 8.69], [9.83, 6.6, 8.83], [8.13, 0.53, 4.8], [1.27, 9.16, 8.13], [6.73, 6.02, 7.64], [7.41, 3.15, 2.36]], "O": [[3.05, 8.04, 7.52], [9.47, 2.12, 5.75], [8.15, 2.6, 0.29], [7.45, 4.09, 7.05], [0.35, 2.51, 2.25], [3.8, 0.78, 4.52], [10.67, 5.01, 10.25], [10.17, 5.14, 7.35], [8.24, 5.31, 4.63], [8.0, 5.44, 9.42], [7.03, 7.48, 3.6], [6.34, 10.7, 3.86], [0.05, 4.62, 4.84], [1.24, 2.26, 7.39], [0.98, 5.6, 2.46], [9.57, 7.16, 1.38], [7.07, 10.09, 8.72], [0.91, 2.4, 10.44], [6.28, 4.97, 1.7], [8.68, 1.57, 3.09], [1.06, 10.62, 6.51], [4.23, 0.33, 7.21], [5.3, 6.12, 5.97], [10.27, 10.79, 1.04], [4.2, 7.91, 10.26], [5.1, 5.59, 8.92], [4.21, 6.4, 2.99], [10.71, 7.97, 7.04], [6.01, 3.55, 4.16], [2.71, 8.78, 4.65], [2.91, 5.51, 0.01], [10.3, 10.45, 8.84], [8.98, 4.59, 1.97], [6.33, 2.25, 9.14], [4.94, 10.64, 10.38], [8.84, 8.26, 9.66], [8.84, 9.4, 4.26], [9.69, 2.61, 8.53], [0.99, 7.39, 9.45], [5.56, 8.96, 5.81], [9.02, 10.47, 6.64], [3.49, 2.3, 9.93], [0.64, 10.77, 3.77], [6.45, 7.48, 0.77], [4.38, 3.18, 7.0], [0.26, 7.4, 4.37], [7.31, 10.01, 0.9], [2.48, 0.55, 1.39], [2.69, 6.2, 5.26], [2.86, 3.22, 4.81], [1.78, 8.22, 1.53], [7.9, 7.69, 7.15], [5.75, 2.01, 1.8], [6.52, 1.19, 6.08], [2.13, 10.31, 9.62], [3.03, 3.36, 2.03], [2.13, 5.1, 7.72], [4.23, 9.32, 2.27]], "Sn": [[10.36, 1.09, 7.33], [4.0, 7.74, 5.82], [9.18, 4.08, 5.91]], "Zn": [[3.67, 0.56, 9.06], [8.01, 3.37, 9.09], [6.09, 3.09, 6.06], [6.14, 0.73, 7.91], [3.43, 4.63, 6.15], [0.53, 0.45, 10.33], [7.57, 8.25, 5.3]]}}, "density": {"method": "The volume that VASP's r²SCAN+rVV10 gave after the learned potential's quench.", "known_error": "It was 4% from the measured density (root mean square) in 45 oxide glasses and dense films.", "g_per_cm3": 6.58}, "thermal_conductivity": {"method": "Calculated by the harmonic theory of Allen and Feldman, in r²SCAN+rVV10 without spin, by our plane-wave PAW DFT code. That relaxed the cell's atoms again at its volume, to 0.003 eV/Å, and found its force constants by perturbation theory, at 500 eV and Γ. They were interpolated to 4×4×4 wavevectors, with the long-ranged forces of the Born charges. A mode's diffusivity sums its couplings to the others by the heat flux, and we gave that sum's delta function a Gaussian's standard deviation of 1 meV, which is four spacings of the lower half of the modes. The modes have Bose–Einstein statistics, and the structure is frozen at every temperature. Anharmonicity, the long free paths of sound waves, any electrons' heat and a film's interfaces are left out.", "known_error": "It usually reads low, and it failed its check on films. For about 55 bulk oxide glasses at room temperature, it gave a median 0.8 of the measured value, and 0.65 to 1.1 for eight in ten. About a quarter of those were measured as diffusivities, which we multiplied by our own heat capacities. For 19 oxide and nitride films the median was 0.8 too, but that range was 0.5 to 1.6, and it predicted the changes between one laboratory's films no better than assuming none. In–Zn and In–Ga–Zn oxides read 0.45 to 0.75, and no oxide of Hf or Zr could be checked. Other temperatures are nearly unchecked, and the cold values can be much lower still, as Si₃N₄'s was at 100 K.", "at_300_k_w_per_m_k": 0.794, "along_x_y_and_z_at_300_k_w_per_m_k": [0.765, 0.814, 0.803], "by_temperature_w_per_m_k": {"100 K": 0.458, "150 K": 0.594, "200 K": 0.687, "250 K": 0.75, "300 K": 0.794, "400 K": 0.847, "500 K": 0.875, "600 K": 0.892}}, "dielectric_response": {"method": "Perturbation theory in r²SCAN+rVV10 by our DFT code, on a shifted 2×2×2 mesh, with the ions' part from the harmonic modes at Γ. One soft mode can dominate that part in a cell.", "known_error": "These weren't themselves checked against measurements. In 356 oxide cells both constants were a median 2% above those of a method in VASP, whose static constant erred by about 25% against measured oxides. That one was 1.6 to 1.8 times too high for five of nine films with much La or Zr, and only 0.4 to 0.6 of the four highest measured constants, those of Nb₂O₅, SrTa₂O₆, LaLuO₃ and a bismuth borate.", "electronic_dielectric_constant": 4.44, "static_dielectric_constant": 15.8, "mean_born_charges_e": {"Ga": 3.05, "In": 3.25, "O": -2.13, "Sn": 3.88, "Zn": 2.17}}, "notes_on_the_results": {"remarks": ["1 of the 6 melts showed Bragg peaks at first, and ended amorphous only when cooled again, faster."]}, "run_times": ["r²SCAN+rVV10 relaxation, perturbation theory with a field and Allen–Feldman sums in our DFT code (98 atoms): 684 s on 16 vCPUs (AMD EPYC)."]}